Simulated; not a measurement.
{"formula": "K2CdCr2O8·2H2O", "space_group": "P-1", "property": "relaxed structure and formation energy", "method": {"name": "r²SCAN", "program": "dft", "known_error": "On oxides and halides in our tests, it missed measured formation enthalpies by 0.07 eV per atom and volumes by 1% on average. Its competing phases and elements may have used any of our builds. Put on one zero, their energies agreed within 0.13 meV per atom in nine of ten, but about one magnetic run in fifty ended in another state."}, "notes": ["The hull is built from a list of measured and predicted phases of these elements, in the same method. Most of those were relaxed by a learned potential and then loosely by DFT, which in a few left the potential's cell as it was.", "In our tests the cohesive energies of 22 transition metals missed by 0.4 eV per atom on average, and a compound carries its elements' errors in proportion.", "The formation energy leaves out zero-point energy, which matters with so much hydrogen.", "A label such as O1 counts that element's sites, in the structure's order.", "Our list of phases has no other structure of this formula, so none was compared.", "The relaxed crystal is itself among the listed phases, one from the Materials Project.", "In a chromate or an alkali metal's vanadate, the gap in r²SCAN can be too wide, as four were by 15 to 23% in our tests."], "values": {"formation_energy_eV_per_atom": -1.681, "energy_above_hull_meV_per_atom": 0, "cohesive_energy_eV_per_atom": 4.18, "band_gap_eV": 3.01, "gap_is_direct": false, "least_direct_gap_eV": 3.14, "density_g_per_cm3": 3.09, "volume_Å3_per_atom": 12.98, "magnetic_order": "none", "dimensions_of_bonding": 3, "is_polar": false, "nearest_neighbours_Å": {"O–H": 0.98, "Cr–O": 1.61, "Cd–O": 2.26, "K–O": 2.75}, "neighbours": {"K": "8 O at 2.75 to 2.99 Å", "Cd": "6 O (2 at 2.26, 2 at 2.29 and 2 at 2.30 Å) [CdO₆ octahedron]", "Cr": "4 O (1 at 1.61, 1 at 1.65 and 2 at 1.66 Å) [CrO₄ tetrahedron]", "O1": "2 H at 0.98 and 0.99 Å (107° apart), 1 Cd at 2.26 Å and 1 K at 2.76 Å", "O2 and O5": "1 Cr at 1.66 Å, 1 Cd at 2.29 to 2.30 Å (Cr–O–Cd 130 to 140°) and 2 K at 2.79 to 2.99 Å", "O3": "1 Cr at 1.65 Å and 1 K at 2.75 Å", "O4": "1 Cr at 1.61 Å and 2 K at 2.75 and 2.80 Å", "H1 and H2": "1 O at 0.98 to 0.99 Å, facing 1 O at 1.69 to 1.70 Å (O–H···O 169°)"}, "shortest_distances_of_other_pairs_Å": {"K–Cr": 3.44, "Cd–Cr": 3.59, "K–Cd": 3.92}, "lowest_mixture_of_other_formulas": [{"formula": "K2CrO4", "space_group": "Pnma", "share_of_atoms": 0.368, "formation_energy_eV_per_atom": -2.149, "structure_is_from": "the Materials Project"}, {"formula": "H2O", "space_group": "Cmc2_1", "share_of_atoms": 0.316, "formation_energy_eV_per_atom": -1.045, "structure_is_from": "the Materials Project"}, {"formula": "CdCrO4", "space_group": "Cmcm", "share_of_atoms": 0.316, "formation_energy_eV_per_atom": -1.711, "structure_is_from": "the Materials Project"}], "energy_above_that_mixture_meV_per_atom": -19}, "structure": {"cell": {"a": 5.906, "b": 6.417, "c": 7.573, "alpha": 109.42, "beta": 96.54, "gamma": 109.66}, "sites": [["K", "2i", 0.3532, 0.7043, 0.241], ["Cd", "1a", 0, 0, 0], ["Cr", "2i", 0.3234, 0.6531, 0.7595], ["O", "2i", 0.0681, 0.9727, 0.2895], ["O", "2i", 0.1101, 0.6805, 0.8799], ["O", "2i", 0.2395, 0.366, 0.6202], ["O", "2i", 0.355, 0.8118, 0.6314], ["O", "2i", 0.4103, 0.26, 0.0829], ["H", "2i", 0.0621, 0.1474, 0.6832], ["H", "2i", 0.1254, 0.1276, 0.4016]], "relaxed_in": "r²SCAN", "before_relaxation": {"source": "a calculated one from the Open Quantum Materials Database", "space_group": "P-1", "cell": {"a": 5.874, "b": 6.349, "c": 7.464, "alpha": 108.63, "beta": 97.12, "gamma": 109.37}, "sites": [["K", "2i", 0.352, 0.7027, 0.2436], ["Cd", "1a", 0, 0, 0], ["Cr", "2i", 0.3211, 0.6505, 0.7579], ["O", "2i", 0.067, 0.9707, 0.2911], ["O", "2i", 0.1037, 0.6722, 0.8795], ["O", "2i", 0.2369, 0.3608, 0.6111], ["O", "2i", 0.3541, 0.8202, 0.6312], ["O", "2i", 0.4109, 0.266, 0.0789], ["H", "2i", 0.0675, 0.1523, 0.6823], ["H", "2i", 0.1233, 0.1294, 0.4044]]}}, "notes_on_the_results": {"notes": ["DFT reaches this structure both by itself and after a learned potential has taken the relaxation's first steps. No distortion of lower symmetry was looked for, except any that an order of spins or orbitals brings, so the crystal may be unstable against one.", "Through its 6 O, Cd shares corners with 4 Cr. Through its 4 O, Cr shares corners with 2 Cd. That count leaves out K.", "The formation energy is relative to bcc K, hcp Cd, antiferromagnetic bcc Cr, O₂ molecules and H₂ molecules.", "No moments survive from a start with parallel spins.", "The band gap is indirect, from the zone-boundary point k = (0, 0.5, −0.5) to the zone-boundary point k = (0.5, −0.5, 0). The least direct gap lies at Γ. Here k is in the reciprocal axes of the conventional cell."]}, "run_times": {"relaxation_and_ground_state": ["The learned potential PET-OMat, first guess at the structure, which DFT may not use (19 atoms): 10 s on 4 vCPUs (AMD EPYC).", "r²SCAN single point, 3 runs (19 atoms): from 8 s (48 k-points, spin-polarised) to 13 s (160 k-points) on 16 vCPUs (AMD EPYC), summing to 31 s.", "r²SCAN relaxation, 2 runs (19 atoms): 13 s (36 k-points, 5 steps) and 18 s (48 k-points, 7 steps) on 16 vCPUs (AMD EPYC).", "r²SCAN single point with band energies, 2 runs (19 atoms, 48 k-points): 7 s (bands at 37 k-points) and 11 s (bands at 155 k-points) on 16 vCPUs (AMD EPYC).", "Together these used 22 vCPU-minutes."]}}